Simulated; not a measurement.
{"formula": "GaTeI", "space_group": "Pmn2_1", "property": "band gap", "method": {"name": "HSE06, without phonons or spin–orbit coupling, but for the values that name the coupling", "program": "dft", "known_error": "In our tests on 150 semiconductors to which it gave 1 to 4 eV, HSE06 missed the measured gap by 0.3 eV on average, and was up to about 1 eV too narrow in ionic ones."}, "notes": ["HSE06's band edges were sought on its k-mesh, at points where the ground state's bands lie at or near their edges, and where its own levels pointed to a narrower gap. So a place that symmetry doesn't fix is usually taken from those bands, and is only rough.", "The change that spin–orbit coupling makes to the gap is from HSE06 made self-consistent with it.", "In our tests on 16 gaps under 4 eV, HSE06 with the coupling was 0.2 eV narrower than measured on average, and it can be 1 eV narrower in an ionic crystal.", "Coordinates of k are in the reciprocal axes of the conventional cell."], "values": {"band_gap_eV": 2.27, "gap_type": "indirect", "valence_top_at": "Γ", "conduction_bottom_at": "near k = (0, 0, 0.4)", "least_direct_gap_eV": 2.52, "least_direct_gap_at": "Γ", "band_gap_with_spin_orbit_eV": 1.97, "least_direct_gap_with_spin_orbit_eV": 2.17}, "structure": {"cell": {"a": 4.151, "b": 8.437, "c": 5.968}, "sites": [["Ga", "2a", 0, 0.1152, 0], ["Te", "2a", 0, 0.8476, 0.2257], ["I", "2a", 0, 0.3629, 0.2396]], "relaxed_in": "r²SCAN+rVV10", "starting_structure": "a calculated one from the Alexandria database"}, "ground_state": {"method": "r²SCAN+rVV10", "program": "dft", "energy_above_hull_meV_per_atom": 0, "band_gap_eV": 1.76, "band_gap_with_spin_orbit_eV": 1.49, "magnetic_order": "none"}, "run_times": {"this_property": ["HSE06 single point with band energies, 2 runs (6 atoms, bands at 3 k-points): 13 s (16 k-points) and 36 s (64 k-points) on 16 vCPUs (Intel Xeon).", "HSE06+SOC single point with band energies (6 atoms, 16 k-points, bands at 3 k-points): 97 s on 16 vCPUs (Intel Xeon).", "Together these used 39 vCPU-minutes."]}}